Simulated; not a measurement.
{"formula": "YAu3Al2", "space_group": "Cmmm", "property": "Mössbauer parameters", "of": {"nucleus": "197Au"}, "method": {"name": "r²SCAN", "program": "dft", "known_error": "Those of linear gold(I) were 11 to 38% too small, and those of square-planar gold(III) up to 1.9 mm/s off, most of all where the measured one is near zero."}, "notes": ["Spin–orbit coupling is left out, which can move the gradients at and beside Au. In our tests it moved some heavy elements' by next to nothing, and Bi's in Bi₂Se₃ by over half.", "The line was fitted to shifts from −1.47 to +2.45 mm/s, so one outside that range may be further off."], "structure": {"cell": {"a": 5.344, "b": 9.527, "c": 4.428}, "sites": [["Y", "2a", 0, 0, 0], ["Au", "2c", 0.5, 0, 0.5], ["Au", "4i", 0, 0.3174, 0], ["Al", "4f", 0.25, 0.25, 0.5]], "relaxed_in": "r²SCAN", "starting_structure": "a guess, made by putting other elements into a known structure and scaling its cell"}, "values": {"sites": {"Au1": {"isomer_shift_mm_per_s": null, "quadrupole_splitting_mm_per_s": -1.33, "Vzz_1e21_V_per_m2": -12.0, "asymmetry": 0.53, "Vzz_axis": "along c"}, "Au2": {"isomer_shift_mm_per_s": null, "quadrupole_splitting_mm_per_s": -1.14, "Vzz_1e21_V_per_m2": -10.8, "asymmetry": 0.04, "Vzz_axis": "along c"}}}, "ground_state": {"method": "r²SCAN", "program": "dft", "energy_above_hull_meV_per_atom": 43, "magnetic_order": "none"}, "notes_on_the_results": {"notes": ["The parameters are for atoms at rest. Velocities are for the γ ray of 77.3 keV. The splitting has the sign of eQVzz, for the ground level's tabulated quadrupole moment Q of +547 mb (Stone, IAEA, INDC(NDS)-0833, 2021). A site's number counts its element's sites in the structure's order.", "At Au1 the isomer shift comes out as +2.28 mm/s.", "At Au2 the isomer shift comes out as +3.15 mm/s.", "By Löwdin's projections in the DFT code, Au1's d orbitals hold 9.63 electrons, and dxy + dx²−y² − (dxz + dyz)/2 − dz² is −0.05, with z along the axis of Vzz; Au2's d orbitals hold 9.60 electrons, and dxy + dx²−y² − (dxz + dyz)/2 − dz² is +0.05, with z along the axis of Vzz. These counts move charge from anions to cations, so they compare only between sites with like neighbours, and to about 0.03 electron. A positive imbalance makes Vzz more positive, but uneven p orbitals, which aren't counted, often outweigh it.", "The isomer shift is against a source in Pt, from the density at the nucleus by a straight line that is fitted to the measured shifts of 12 sites. It misses those by nearly a fifth of their range, so the shift isn't given as a value."]}, "run_times": {"this_property": ["r²SCAN single point with electric field gradients (6 atoms, 3,510 k-points): 46 s on 4 vCPUs (Intel Xeon).", "r²SCAN single point with electric field gradients on a coarser k-mesh as a check (6 atoms, 1,728 k-points): 38 s on 4 vCPUs (Intel Xeon).", "r²SCAN single point (6 atoms, 891 k-points): 22 s on 4 vCPUs (AMD EPYC).", "Together these used 7.1 vCPU-minutes."]}}